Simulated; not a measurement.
{"formula": "Li4Ga3Si3O12Br", "space_group": "P-43n", "property": "surface energy and band edges", "of": {"face": "(2 1 0)", "terminations": ["O, with LiO at 0.22 Å beneath it as cut", "LiO4, with GaSi at 0.29 Å beneath it as cut"]}, "method": {"name": "r²SCAN on a slab", "program": "dft"}, "notes": ["The cut parts a slightly buckled plane of atoms, and a face that ends in the whole plane can have very different values.", "The cut breaks 4.9 Ga–O (1.83 Å), 4.3 Li–O (1.99 Å), 1.8 Li–Br (2.64 Å) and 1.2 Si–O (1.63 Å) bonds per nm², for the two new faces together.", "The slab's two sides differ, so its energy and stress are their means, and any pair of numbers is in the order of the terminations.", "The slab is bare and stoichiometric. A learned potential (PET-OMat) chose its cut.", "The remaining notes are on the crystal's structure and ground state.", "The gap in r²SCAN is typically 20 to 30% too narrow, by our tests."], "caution": "Some of these results are doubtful; see the notes after them.", "values": {"mean_surface_energy_J_per_m2": null, "ionisation_energy_eV": null, "electron_affinity_eV": null}, "structure": {"cell": {"a": 8.551}, "sites": [["Li", "8e", 0.1785, 0.1785, 0.1785], ["Ga", "6c", 0.25, 0.5, 0], ["Si", "6d", 0.25, 0, 0.5], ["O", "24i", 0.0967, 0.3725, 0.6464], ["Br", "2a", 0, 0, 0]], "relaxed_in": "r²SCAN", "starting_structure": "a calculated one from the Materials Project", "slab": {"atoms": 230, "thickness_A": 19.1, "surface_cell": {"a": 8.55, "b": 19.12, "gamma": 90.0}}}, "ground_state": {"method": "r²SCAN", "program": "dft", "energy_above_hull_meV_per_atom": 0, "magnetic_order": "none"}, "notes_on_the_results": {"notes": ["As cut, the slab has an electric field inside, from a polar cut or from charge that passes between its sides, and it wasn't relaxed. Another termination of this face needn't have one. Such a field tilts a slab's levels, and makes its energy depend on its thickness. So its figures are unreliable, and none is given as a value."], "on_the_method": {"known_error": "None applies, since it gives no value."}}, "run_times": {"this_property": ["The learned potential PET-OMat, first guess at the structure, which DFT may not use (46 atoms): 10 s on 4 vCPUs (AMD EPYC).", "The learned potential PET-OMat, screening and relaxations of candidate slabs, 8 runs: from 7 s (at most 128 atoms) to 7.9 min (at most 200 atoms, 6 faces) on 16 vCPUs, summing to 28 min.", "r²SCAN single point, 22 runs: from 20 s (46 atoms, 72 k-points) to 22 min (230 atoms, 21 k-points, cell with vacuum) on 16 vCPUs, summing to 88 min.", "r²SCAN single point, 4 runs (46 atoms): from 36 s (24 k-points) to 84 s (28 k-points) on 4 vCPUs (Intel Xeon), summing to 4.0 min.", "r²SCAN relaxation in a fixed cell, 7 runs (cell with vacuum): from 39 s (92 atoms, 4 k-points, 7 steps) to 10 min (230 atoms, 4 k-points, 8 steps) on 16 vCPUs, summing to 25 min.", "r²SCAN single point with band energies, 3 runs (cell with vacuum): from 3.5 min (230 atoms, 4 k-points, bands at 12 k-points) to 4.4 min (138 atoms, 6 k-points, bands at 17 k-points) on 16 vCPUs, summing to 12 min.", "r²SCAN single point with band energies (46 atoms, 3×3×3 k-mesh, bands at 1 k-point): 25 s on 4 vCPUs (Intel Xeon).", "HSE06 single point with band energies (46 atoms, 3×3×3 k-mesh, bands at 1 k-point): 30 s on 32 vCPUs (Intel Xeon).", "HSE06 single point, 3 runs (cell with vacuum): from 2.6 min (92 atoms, 2 k-points) to 9.2 min (92 atoms, 6 k-points) on 16 vCPUs (Intel Xeon), summing to 15 min.", "Together these used 45 vCPU-hours.", "These runs were for 6 cuts of its faces together."]}}